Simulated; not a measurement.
{"formula": "Tl3AsS4", "space_group": "Pnma", "property": "the gap and the moments in a hybrid functional", "method": {"name": "a hybrid functional, starting from the crystal as relaxed in r²SCAN+rVV10", "program": "dft", "settings": {"hybrid": "r2SCANh"}, "run_in": "r²SCANh", "as_run": ["The DFT code calculated the crystal as relaxed in r²SCAN+rVV10, with no atom moved, in r²SCANh, which has 10% exact exchange at every range, with the rest of exchange and correlation from r²SCAN."], "in_general": "Bands and any moments are made self-consistent in the hybrid from the ground state's magnetic order, with atoms held and without spin–orbit coupling. The less a crystal screens, the more exact exchange it needs. In our tests against 125 nonmagnetic solids' measured gaps, HSE06 was mostly nearer where PBE0 gave under 5 eV, which averaged 0.5 too wide. PBE0 was nearer above. Beyond 6.5 eV both fell short. The DFT code gives the levels and the moments, and our own scripts find the band edges among them.", "caveats": ["Spin–orbit coupling, which is left out, may narrow this gap. In our tests on 202 insulators with thallium, pooled over methods from PBE and r²SCAN to hybrids and G₀W₀, it took 0.15 eV off the gap in the median, and up to 1.0."]}, "notes": ["The DFT code calculated the crystal as relaxed in r²SCAN+rVV10, with no atom moved, in r²SCANh, which has 10% exact exchange at every range, with the rest of exchange and correlation from r²SCAN."], "values": {"band_gap_by_r²SCANh_in_eV": 2.24}, "structure": {"cell": {"a": 8.889, "b": 10.781, "c": 9.083}, "sites": [["Tl", "4c", 0.1121, 0.25, 0.1098], ["Tl", "8d", 0.0633, 0.5485, 0.3045], ["As", "4c", 0.2187, 0.25, 0.5271], ["S", "4c", 0.1936, 0.25, 0.7674], ["S", "4c", 0.494, 0.25, 0.0674], ["S", "8d", 0.1565, 0.5854, 0.9644]], "relaxed_in": "r²SCAN+rVV10", "starting_structure": "a measured one from the Crystallography Open Database"}, "notes_on_the_results": {"notes": ["Band gap (r²SCANh): 2.24 eV, indirect, from the zone-boundary point k = (0, 0, 0.5) to a point near k = (0, 0, 0.17). At their nearest, the two edges' k-points lie 0.23 Å⁻¹ apart. The least direct gap is 2.28 eV, at a point near k = (0, 0, 0.22). Spin–orbit coupling, which is left out, may narrow this gap. In our tests on 202 insulators with thallium, pooled over methods from PBE and r²SCAN to hybrids and G₀W₀, it took 0.15 eV off the gap in the median, and up to 1.0. r²SCAN+rVV10's own gap is 1.69 eV, and its least direct gap is 1.73 eV. Here k is in the reciprocal axes of the conventional cell."]}, "run_times": {"this_calculation": ["r²SCANh single point with band energies (32 atoms, 12 k-points, bands at 8 k-points): 5.0 min on 32 vCPUs (Intel Xeon)."]}}